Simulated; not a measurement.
{"formula": "K2CuIn3Se6", "space_group": "C2/c", "property": "relaxed structure and ground state", "method": {"name": "BEEF-vdW", "program": "VASP 6.6.1", "in_general": "The crystal is relaxed with density functional theory in VASP, a plane-wave PAW code, using BEEF-vdW, a nonlocal van der Waals functional that was trained on molecules, solids and surfaces, with spin. DFT starts from a learned potential's guess (PET-MAD or PET-OMat) where that lies near the starting structure, and from the starting structure too where the guess goes far. A few collinear magnetic orders are tried wherever a moment survives, and the relaxation keeps the starting symmetry unless such an order lowers it. All this is at 0 K, for perfectly ordered crystals, without zero-point energy, spin–orbit coupling or a Hubbard U. VASP gives the energies, forces and stresses, and our own optimiser moves the atoms and the cell, with the stress corrected for the finite cutoff."}, "structure": {"cell": {"a": 11.76, "b": 11.767, "c": 21.872, "beta": 97.84}, "sites": [["K", "8f", 0.0653, 0.1717, 0.0826], ["K", "8f", 0.15, 0.4545, 0.4173], ["Cu", "8f", 0.2468, 0.1873, 0.7499], ["In", "4e", 0, 0.0611, 0.25], ["In", "4e", 0, 0.5646, 0.25], ["In", "8f", 0.0346, 0.1871, 0.885], ["In", "8f", 0.2161, 0.4368, 0.6153], ["Se", "8f", 0.0622, 0.3216, 0.5404], ["Se", "8f", 0.1048, 0.4227, 0.1802], ["Se", "8f", 0.1231, 0.0594, 0.6799], ["Se", "8f", 0.1397, 0.2034, 0.3198], ["Se", "8f", 0.159, 0.3151, 0.8201], ["Se", "8f", 0.1691, 0.0528, 0.9597]], "relaxed_in": "BEEF-vdW", "starting_structure": "a measured one from the Crystallography Open Database", "before_relaxation": {"space_group": "C2/c", "cell": {"a": 11.445, "b": 11.495, "c": 21.263, "beta": 97.68}, "sites": [["K", "8f", 0.0791, 0.1844, 0.0826], ["K", "8f", 0.1632, 0.4406, 0.4174], ["Cu", "8f", 0.2488, 0.1874, 0.75], ["In", "4e", 0, 0.061, 0.25], ["In", "4e", 0, 0.5635, 0.25], ["In", "8f", 0.0342, 0.1876, 0.8851], ["In", "8f", 0.2164, 0.4371, 0.6147], ["Se", "8f", 0.0756, 0.309, 0.5404], ["Se", "8f", 0.1019, 0.4243, 0.1793], ["Se", "8f", 0.1211, 0.058, 0.6795], ["Se", "8f", 0.137, 0.2011, 0.3208], ["Se", "8f", 0.1568, 0.3178, 0.8204], ["Se", "8f", 0.1812, 0.0665, 0.9599]]}}, "values": {"volume_Å3_per_atom": 31.23, "density_g_per_cm3": 4.25, "formation_energy_eV_per_atom": -0.77, "band_gap_eV": 0.68, "least_direct_gap_eV": 0.68, "magnetic_order": "none"}, "measured": ["Measured at an unlisted temperature: a = 11.445 Å, b = 11.495 Å, c = 21.263 Å and β = 97.68° (Ma et al., Inorganic Chemistry, 2003; COD 4313155). The relaxed volume is 8.2% larger. In the measured cell, the relaxed fractional coordinates put every atom within 0.22 Å of its measured place. One K atom's nearest Cu in the measured crystal lies at 4.10 Å, and in the relaxed one those two lie 4.34 Å apart. Either the calculation or the measurement may be at fault, since published coordinates are often much less sure than the cell."], "notes_on_the_results": {"notes": ["Relaxed K₂CuIn₃Se₆: space group C2/c, 48 atoms in the primitive cell, 31.23 Å³ per atom, 4.25 g/cm³", "Neighbours: K1 and K2 have 7 Se at 3.39 to 3.84 Å. Cu has 4 Se (2 at 2.47, 1 at 2.51 and 1 at 2.52 Å) [CuSe₄ tetrahedron, angles 104 to 120°]. In1, In2 and In3 have 4 Se at 2.64 to 2.67 Å [InSe₄ tetrahedron, angles 102 to 116°]. In4 has 4 Se at 2.64 Å [InSe₄ tetrahedron, angles 104 to 116°]. Se1 and Se6 have 2 In at 2.64 Å (104° apart) and 3 K (2 at 3.39 to 3.40 and 1 at 3.83 to 3.84 Å). Se2, Se3, Se4 and Se5 have 1 Cu at 2.47 to 2.52 Å, 2 In at 2.64 to 2.67 Å and 2 K at 3.45 to 3.64 Å.", "Formation energy: −0.770 eV per atom, from bcc K (space group Im-3m), fcc Cu (space group Fm-3m), tetragonal In (space group I4/mmm) and trigonal Se (space group P3_121).", "Magnetism: no moments survive from a start with parallel spins.", "Band gap (BEEF-vdW): 0.68 eV, direct, at Γ."]}, "run_times": {"this_calculation": ["The learned potential PET-MAD, first guess at the structure, which DFT may not use (48 atoms): 8 s on 4 vCPUs (AMD EPYC).", "VASP, BEEF-vdW single point, 3 runs (48 atoms): from 13 min (16 k-points) to 26 min (9 k-points, spin-polarised, light settings) on 32 vCPUs, summing to 62 min.", "The learned potential PET-OMat, finite-difference Hessian to precondition DFT's relaxation (48 atoms): 15 s on 4 vCPUs (AMD EPYC).", "VASP, BEEF-vdW relaxation (48 atoms, 9 k-points, 8 steps): 73 min on 32 vCPUs (AMD EPYC).", "VASP, BEEF-vdW single point with band energies (48 atoms, 16 k-points, bands at 56 k-points): 2.1 h on 32 vCPUs (AMD EPYC).", "Together these used 140 vCPU-hours."]}}